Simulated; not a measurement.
{"formula": "Sb3Se4", "space_group": "C2/m", "property": "surface energy and work function", "of": {"face": "(2 0 -1)", "termination": "Sb, with Se at 0.20 Å beneath it as cut"}, "method": {"name": "r²SCAN+rVV10 on a slab", "program": "dft", "known_error": "In our r²SCAN tests, work functions were 0.2 eV too low on average and up to 0.7 (37 faces of 16 crystals), and five elements' mean surface energies within 21% of measurement; compounds' are untested."}, "notes": ["The surface stress is rough: in our test on one face of a metal, it went from 0.8 to 1.9 N/m with the mesh and the thickness.", "Layers, chains or molecules can stay where the learned potential left them, with forces under the limit, so the outer atoms' moves are unsure.", "The cut breaks 15.8 Sb–Se (3.06 to 3.20 Å) bonds per nm², for the two new faces together.", "The slab is bare and stoichiometric. A learned potential (PET-OMat) chose its cut and starting positions, from which r²SCAN+rVV10 relaxed it. A reconstruction may have been missed, and no other thickness was tried.", "The values leave out spin–orbit coupling."], "structure": {"cell": {"a": 7.668, "b": 3.958, "c": 12.992, "beta": 101.18}, "sites": [["Sb", "2a", 0, 0, 0], ["Sb", "4i", 0.4705, 0, 0.2779], ["Se", "4i", 0.1463, 0, 0.3917], ["Se", "4i", 0.2938, 0, 0.8706]], "relaxed_in": "r²SCAN+rVV10", "starting_structure": "a calculated one from the Alexandria database", "slab": {"atoms": 28, "thickness_A": 15.3, "surface_cell": {"a": 3.96, "b": 12.96, "gamma": 81.2}}}, "values": {"surface_energy_J_per_m2": 0.22, "work_function_eV": 4.49, "tensile_surface_stress_averaged_over_directions_N_per_m": 0.6, "outer_atoms_move_out_from_slab_middle_A": {"Sb": 0.03}}, "ground_state": {"method": "r²SCAN+rVV10", "program": "dft", "energy_above_hull_meV_per_atom": 95, "magnetic_order": "none"}, "notes_on_the_results": {"notes": ["The slab has a gap of 0.16 eV, at whose middle the Fermi level is taken.", "Another cut of this face gives 0.27 J/m²."]}, "run_times": {"this_property": ["The learned potential PET-OMat, first guess at the structure, which DFT may not use (7 atoms): 10 s on 4 vCPUs (AMD EPYC).", "The learned potential PET-OMat, screening and relaxations of candidate slabs, 3 runs (at most 112 atoms): from 35 s (1 face) to 5.0 min (15 faces) on 16 vCPUs (AMD EPYC), summing to 6.9 min.", "r²SCAN+rVV10 relaxation in a fixed cell (7 atoms, 100 k-points, cell with vacuum, 5 steps): 14 s on 4 vCPUs (AMD EPYC 9R45).", "r²SCAN+rVV10 relaxation in a fixed cell (28 atoms, 27 k-points, cell with vacuum, 8 steps): 94 s on 16 vCPUs (AMD EPYC).", "r²SCAN+rVV10 single point, 3 runs (7 atoms): from 18 s (196 k-points, cell with vacuum) to 2.4 min (1,235 k-points) on 4 vCPUs, summing to 3.8 min.", "r²SCAN+rVV10 single point (28 atoms, 65 k-points, cell with vacuum): 67 s on 16 vCPUs (AMD EPYC).", "r²SCAN+rVV10 relaxation in a fixed cell (28 atoms, 30 k-points, cell with vacuum, 9 steps): 6 s on one H100 GPU.", "r²SCAN+rVV10 relaxation in a fixed cell (28 atoms, 30 k-points, cell with vacuum, 9 steps): 2.4 min on 16 vCPUs (Intel Xeon).", "r²SCAN+rVV10 single point, 2 runs: 4.2 min (28 atoms, 70 k-points, cell with vacuum) and 4.6 min (7 atoms, 1,190 k-points) on 4 vCPUs.", "r²SCAN+rVV10 single point (28 atoms, 70 k-points, cell with vacuum): 1.9 min on 16 vCPUs (Intel Xeon).", "r²SCAN+rVV10 single point with band energies, 2 runs (28 atoms, cell with vacuum): 98 s (70 k-points, bands at 24 k-points) and 2.8 min (65 k-points, bands at 26 k-points) on 16 vCPUs (Intel Xeon).", "Together these used 5.8 vCPU-hours and 6 s of an H100.", "These runs were for 4 cuts of its faces together."]}}